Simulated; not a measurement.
{"formula": "In4Sn5", "space_group": "C2/m", "property": "Mössbauer parameters", "of": {"nucleus": "119Sn"}, "method": {"name": "r²SCAN", "program": "dft", "known_error": "In our tests its isomer shifts missed 27 measured ones by 0.12 mm/s on average, and its splittings were typically a quarter off, and too large for tin(II)."}, "notes": ["The parameters are for atoms at rest. Velocities are for the γ ray of 23.87 keV. The splitting has the sign of eQVzz, for the excited level's tabulated quadrupole moment Q of −132 mb (Stone, IAEA, INDC(NDS)-0833, 2021). A site's number counts its element's sites in the structure's order.", "The isomer shift is against CaSnO₃ or SnO₂, from the density at the nucleus by a straight line that is fitted to the measured shifts of 27 sites. How well it ranks similar crystals hasn't been tested.", "Spin–orbit coupling is left out, which can move the gradients at and beside In and Sn. In our tests it moved some heavy elements' by next to nothing, and Bi's in Bi₂Se₃ by over half.", "The remaining notes are on the crystal's structure and ground state.", "r²SCAN puts grey tin, the reference for Sn, about 0.1 eV per atom too far below white tin, the metal (against the real difference in Mehl et al., arXiv:2010.07168). So a metal's formation energy can be about 0.1 eV too high for each Sn atom, as our fit to measured intermetallics also finds, with a wide scatter. That changes its energy above the hull only where elemental Sn is a competing phase."], "caution": "The crystal's structure or ground state is in some doubt; see the notes after the results.", "structure": {"cell": {"a": 9.802, "b": 5.491, "c": 9.091, "beta": 89.99}, "sites": [["In", "4i", -0.0004, 0, 0.6688], ["In", "4i", 0.334, 0, 0.6647], ["Sn", "2a", 0, 0, 0], ["Sn", "4i", 0.3329, 0, 0.3308], ["Sn", "4i", 0.3334, 0, 0.0055]], "relaxed_in": "r²SCAN", "starting_structure": "a calculated one from the Alexandria database"}, "values": {"sites": {"Sn1": {"isomer_shift_mm_per_s": 2.55, "quadrupole_splitting_mm_per_s": 1.22, "Vzz_1e21_V_per_m2": -14.8, "asymmetry": 0.07, "Vzz_axis": "along c (towards a neighbouring In)"}, "Sn2": {"isomer_shift_mm_per_s": 2.44, "quadrupole_splitting_mm_per_s": 0.73, "Vzz_1e21_V_per_m2": -8.74, "asymmetry": 0.28, "Vzz_axis": "along c (along its bonds to In and Sn)"}, "Sn3": {"isomer_shift_mm_per_s": 2.57, "quadrupole_splitting_mm_per_s": 0.84, "Vzz_1e21_V_per_m2": -10.1, "asymmetry": 0.08, "Vzz_axis": "along c (along its bonds to In and Sn)"}}, "mean_isomer_shift_mm_per_s": 2.51}, "ground_state": {"method": "r²SCAN", "program": "dft", "energy_above_hull_meV_per_atom": 61, "magnetic_order": "none"}, "notes_on_the_results": {"notes": ["At Sn3, a coarser mesh of k-points changes the quadrupole splitting by 0.05 mm/s.", "By Löwdin's projections, Sn1's valence shell holds 1.52 s and 2.44 p electrons, of which the p orbital along the axis of Vzz holds 0.92 electrons, and the two across it 0.76 each on average; Sn2's valence shell holds 1.45 s and 2.48 p electrons, of which the p orbital along the axis of Vzz holds 0.88 electrons, and the two across it 0.80 each on average; Sn3's valence shell holds 1.55 s and 2.39 p electrons, of which the p orbital along the axis of Vzz holds 0.86 electrons, and the two across it 0.76 each on average. These counts move charge from anions to cations, so they compare only between sites with like neighbours, and to about 0.03 electron. In our tests an imbalance of under 0.2 electron followed the gradient poorly. In a few test crystals an s electron was worth about +3.6 mm/s of shift, and a p electron −0.4.", "The remaining notes are on the crystal's structure and ground state.", "The crystal's relaxation moved far from the starting structure."]}, "run_times": {"this_property": ["r²SCAN single point with electric field gradients, 2 runs (9 atoms): 17 s (768 k-points) and 30 s (1,620 k-points) on 16 vCPUs (AMD EPYC).", "r²SCAN single point (9 atoms, 360 k-points): 14 s on 16 vCPUs (AMD EPYC).", "Together these used 16 vCPU-minutes."]}}